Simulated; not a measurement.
{"step": "Hf(CH3NCH2)(N(CH3)2)* → Hf(N(CH3)2)* + CH3NCH2*", "face": "HfSi(210)", "about": "Part of a network of reactions for the thermal atomic layer deposition of HfSi on itself. The slab was cut from the crystal at rev-vdW-DF2's lattice (a = 6.878, b = 3.778, c = 5.234 Å), and is 6.0 Å thick, with its lowest 42% of atoms held and Si outermost. In rev-vdW-DF2 it had the lowest surface energy of 39 endings of 9 low-index faces that aren't polar, each in its smallest cell, at chemical potentials midway between those of the film's equilibria with its two neighbouring solids. In rev-vdW-DF2's tests of this slab with Cl, CO and an adatom, a finer k-mesh than the energies' moved an energy of adsorption by up to 0.004 eV (0.2%), a wider cell (where the site was the same) by 0.009 eV (0.5%), and more held layers by 0.07 eV (4.1%), where the percentages are of those energies' mean size.", "method": "Plane-wave PAW DFT in our DFT code. rev-vdW-DF2 made the structures and vibrations, from starts that learned potentials proposed, and r²SCAN+rVV10, optB88-vdW and RPBE are single points on those structures. optB88-vdW is close kin to rev-vdW-DF2, so their agreement shows little, and RPBE has no dispersion, so it binds large fragments too weakly. A star marks what is adsorbed. Each fragment is alone in its cell on a clean face, where a film that grows is crowded and rough. Energies are electronic, with no zero-point energy unless they say so. The slab is Hf24Si24, with its lowest 20 atoms held, in a cell of 1.07 nm² by 25 Å, with a dipole correction. Its k-mesh is 2×2 shifted for structures and 3×3 for energies, which are extrapolated from a Gaussian smearing of 0.2 eV. Each energy had a search for lower electronic states. rev-vdW-DF2's also tested for a magnet, and the other methods have spin only where it found one. Wavenumbers are with the slab held still, so by the reduced mass the stretch of a bond to one of its atoms is too low, by up to about half where that atom is much the lighter. Reactants and products are each at their lowest found, and apart, from runs that aren't among those timed here. Atoms count as bonded within 1.22 times the sum of their covalent radii plus 0.1 Å, and hollows of different stacking aren't told apart.", "search": "The learned potential PET-MAD began 18 scans and 40 guesses with the bonds half made, and refined the lowest, which it also tried at 24 other places. Another learned potential climbed from 32 copies of the lowest tops. DFT tried 2 of the lowest paths, and a lower one may exist. Moves between sites and conformers are taken to be faster than the step. One calculator jumped between all these structures, which is the likely cause of any warning on its trajectory's energy.", "known_errors": ["Against 15 barriers of small molecules on Ru, Rh, Ir and NiAl, derived from measurements (three are those of functionals that match molecular beams, one of them RPBE), the mean absolute error was 0.41 eV (46% of the mean size) in rev-vdW-DF2, 0.50 (55%) in r²SCAN+rVV10, 0.35 (39%) in optB88-vdW and 0.16 (18%) in RPBE. On average rev-vdW-DF2 put the 7 from the gas 0.56 eV (77%) too low, the 5 splittings on the surface 0.29 eV (31%) too low and the 3 recombinations 0.28 eV (22%) too high. In rev-vdW-DF2, 29 differences between them of over 0.2 eV (0.87 on average) were 58% off, and 86% had the right sign. So rev-vdW-DF2 missed our pass mark (0.2 eV and 25%, with differences under 50% off and 85% right in sign). RPBE met it. Trends between faces are barely tested. No measured case had a halogen, a precursor or a large ligand, or was on Mo or a silicide.", "In all 26 whole reactions that were checked against tabulated enthalpies (of metal halides, carbonyls and RuO₄), all four methods put the way from the gaseous precursor to the film too far uphill, by a mean 1.6 to 1.9 eV a molecule (47% to 57% of the mean size). Their spread doesn't show this error, and how it's shared among the steps is unknown.", "A random 162 steps were searched again on PET-MAD alone, about three times as hard and from another seed. In rev-vdW-DF2 its top was over 0.1 eV lower (about 14% of a typical barrier) in 24, and that much higher in 11. Only 10 of the lower ones were converged saddles that lead to the products, and those were at most 0.5 eV lower.", "As a test of the program alone, VASP made r²SCAN+rVV10 single points on the same structures for 1099 steps of smaller fragments without spin. Its barriers differed from our DFT code's by a mean 0.004 eV (0.6% of their mean size), and by at most 0.03."], "outcome": "The top is a saddle that was converged on DFT's forces, with a negative curvature along its mode. DFT relaxations from its two sides gave the structures before and after it. Those could stop at 0.05 eV/Å, so either may be a shelf and no true minimum.", "top_above_the_reactants_eV": {"rev-vdW-DF2": 1.65, "r²SCAN+rVV10": 1.91, "optB88-vdW": 1.68, "RPBE": 1.42, "range": "0.49 eV, 29% of their mean size (0.26 eV without RPBE)"}, "reaction_energy_eV": {"rev-vdW-DF2": 1.18, "r²SCAN+rVV10": 1.4, "optB88-vdW": 1.33, "RPBE": 1.46, "range": "0.28 eV, 21% of their mean size (0.22 eV without RPBE)", "signs": "agree"}, "rates": {"about": "By transition-state theory, at kT/h over the highest in free energy of the top and the two sides, with no tunnelling, diffusion or count of equivalent paths. Where two fragments meet, a constant is per site, and is to be multiplied by both coverages. The adsorbate's atoms vibrate harmonically on a rigid slab, with imaginary modes and those under 50 cm⁻¹ raised to that, which understates the entropy of what is loosely bound.", "°C": [200, 300, 400], "forward": {"rev-vdW-DF2_zero_point_change_to_the_top_eV": -0.01, "rev-vdW-DF2_prefactor_over_the_top_at_300_°C_per_s": "1.0e+14", "log10_rate_constant_per_s": {"rev-vdW-DF2": [-3.5, -0.4, 1.8], "r²SCAN+rVV10": [-6.2, -2.7, -0.2], "optB88-vdW": [-3.8, -0.6, 1.6], "RPBE": [-3.0, -0.3, 1.7], "range": [3.2, 2.4, 2.0], "range_without_RPBE": [2.7, 2.3, 2.0]}}, "backward": {"rev-vdW-DF2_zero_point_change_to_the_top_eV": -0.01, "rev-vdW-DF2_prefactor_over_the_top_at_300_°C_per_s": "3.7e+14", "log10_rate_constant_per_s": {"rev-vdW-DF2": [9.6, 10.5, 11.1], "r²SCAN+rVV10": [9.2, 10.2, 10.9], "optB88-vdW": [10.8, 11.5, 12.0], "RPBE": [13.0, 13.1, 13.1], "range": [3.8, 2.9, 2.2], "range_without_RPBE": [1.6, 1.3, 1.1]}}}, "in_rev-vdW-DF2": {"apart": {"Hf(CH3NCH2)(N(CH3)2)*": "Hf to 4 Hf and 2 Si; N to 1 Hf (×2)", "Hf(N(CH3)2)*": "Hf to 3 Hf and 2 Si; N to 1 Hf", "CH3NCH2*": "C to 2 Hf; H to 1 Hf; N to 1 Hf and 1 Si"}, "along_the_path": {"before": {"eV_against_the_top_on_the_structures_mesh": -1.13, "parting_Hf1–N5_Å": 2.21, "bonded": "Hf to 3 Hf and 2 Si; C to 1 Hf and 1 Si; N to 1 Hf (×2)"}, "top": {"eV_against_the_top_on_the_structures_mesh": 0.0, "parting_Hf1–N5_Å": 3.72, "bonded": "Hf to 3 Hf and 2 Si; C to 1 Si; N to 1 Hf"}, "after": {"eV_against_the_top_on_the_structures_mesh": -0.27, "parting_Hf1–N5_Å": 4.33, "bonded": "Hf to 3 Hf and 2 Si; C to 1 Si; N to 2 Hf"}}, "at_the_top": {"bonds_to_the_slab_Å": {"Hf1–Si(s)": [2.59, 2.9], "Hf1–Hf(s)": [3.17, 3.19, 3.23], "C2–Si(s)": [1.95], "N5–Hf(s)": [2.09]}, "own_bonds_Å": {"C2–N5": 1.46, "N5–C6": 1.45, "Hf1–C10": 2.85, "Hf1–N14": 2.02, "C10–N14": 1.46, "N14–C15": 1.45}, "bader_charge_e": -0.59, "bader_charges_e": {"Hf1": 1.11, "C2": -0.31, "N5": -1.16, "C6": 0.33, "C10": 0.32, "N14": -1.19, "C15": 0.36}, "work_function_eV": {"clean": 4.4, "with_it": 3.67}, "d_band_centre_of_the_bonded_atoms_when_clean_eV": 1.4, "largest_move_of_a_slab_atom_Å": 0.38, "wavenumbers_cm-1": "94i 29 39 47 53 80 84 94 132 171 189 198 208 261 269 276 302 410 511 602 693 913 931 1045 1056 1063 1083 1111 1121 1129 1148 1195 1237 1380 1388 1395 1408 1411 1420 1429 1432 1439 1460 2748 2817 2830 2855 2859 2880 2892 2900 2905 3000 3002", "structure_Å": "Hf1 0.00 0.00 1.48; C2 0.66 4.13 1.62; H3 0.69 5.25 1.69; H4 1.10 3.75 2.57; N5 -0.71 3.65 1.43; C6 -1.62 4.04 2.49; H7 -2.61 3.59 2.33; H8 -1.23 3.70 3.47; H9 -1.74 5.14 2.54; C10 -0.07 0.81 4.21; H11 0.15 1.84 4.56; H12 -0.14 0.15 5.09; H13 -1.08 0.84 3.75; N14 0.92 0.35 3.25; C15 2.27 0.34 3.78; H16 2.58 1.35 4.11; H17 2.97 -0.01 3.01; H18 2.35 -0.34 4.65; Si(s) -0.35 -0.23 -1.08; Hf(s) 2.04 0.97 -0.84; Hf(s) 1.40 -2.14 -0.40; Hf(s) -0.93 2.49 -0.29; Si(s) -2.53 0.26 0.08; Si(s) 1.68 3.48 0.09"}}, "notes": ["In RPBE the top lies below the reactants or the products, so the barrier is only the rise to the higher of those."], "run_times": ["a search for a fragment's poses with the learned potential PET-MAD (66 atoms): 529 s on 16 vCPUs (Intel Xeon).", "a search for a step's saddles with the learned potential PET-MAD (66 atoms): 1,150 s on 16 vCPUs (AMD EPYC).", "rev-vdW-DF2 search for a saddle and its ends in our DFT code, with the learned potential PET-MAD choosing the steps, 2 runs (66 atoms): 638 to 754 s each on 16 vCPUs (AMD EPYC, Intel Xeon).", "rev-vdW-DF2 relaxation of a slab in our DFT code (48 atoms): 69 s on 16 vCPUs (Intel Xeon).", "rev-vdW-DF2 single point on a slab in our DFT code, with a search for lower electronic states, 3 runs (48 to 66 atoms): 46 to 697 s each on 16 vCPUs (AMD EPYC).", "r²SCAN+rVV10 single point on a slab in our DFT code, with a search for lower electronic states, 2 runs (48 to 66 atoms): 94 to 241 s each on 16 vCPUs (AMD EPYC).", "optB88-vdW single point on a slab in our DFT code, with a search for lower electronic states, 2 runs (48 to 66 atoms): 47 to 55 s each on 16 vCPUs (AMD EPYC, Intel Xeon).", "RPBE single point on a slab in our DFT code, with a search for lower electronic states, 2 runs (48 to 66 atoms): 33 to 70 s each on 16 vCPUs (AMD EPYC, Intel Xeon).", "searches for saddles and their ends with a learned potential, and not DFT (66 atoms): 12 s on one shared H100.", "rev-vdW-DF2 force constants of an adsorbate by finite differences in our DFT code, 3 runs (66 atoms): 491 to 905 s each on 16 vCPUs (AMD EPYC)."]}